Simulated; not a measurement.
{"material": "Pbcn W₂C(111) on I4₁md NbAs(001)", "family": "joints between two conductors", "design": {"substrate": "NbAs", "film": "W2C", "fit": 1}, "method": "One abrupt interface between two stoichiometric slabs in vacuum, at 0 K, with the film strained to the substrate. Indices are on the axes of each space group's standard setting. Each crystal was relaxed beforehand in r²SCAN+rVV10 in VASP. The learned potential PET-MAD ranked its faces and endings, and with D3 chose the arrangement, and but for magnetic metals and some other magnets set the film's thinning and inner displacements and each slab's far face, which DFT holds as they are. On earlier builds of our DFT code (PAW, 480 eV, dipole correction), r²SCAN+rVV10 first relaxed up to 6 Å on each side of the interface, and the same atoms of each slab alone, for up to three pairs of endings. The reported pair is the one that then had the highest work of separation less the cost of its two cuts, which is the potential's. The (001) of NbAs is cut with its metal outermost. Wherever its bare slab's outer plane isn't yet wholly of As, the method starts that slab again with its outer bilayer slid and turned over, so that each Nb lies over an atom of As in the next bilayer, and each As over one of Nb. The film is then joined to the substrate again. PET-MAD, with D3, tries 48 placings of the two relaxed slabs as rigid bodies, and r²SCAN+rVV10 relaxes the best. That cell ends 0.26 J/m² above the first, so the first is reported. In the reported joined cell, NbAs's outer plane is still wholly of Nb. The other bare slab is the search's own, and may not be its lowest.", "check_against_measurements": {"summary": "The works were compared with published values for 30 pairs. The 6 pairs of solid elements, whose values rest on estimated surface energies, were 0.27 J/m² off (root mean square), but the 24 of a metal on a carbide, nitride or boride, mostly measured as liquid drops and then raised by 28% (the median by which the solid metals' calculated surface energies exceed their liquids' measured surface tensions), were 1.3 J/m² too high on average, and their differences hardly beat predicting none (1.15 against 1.26 J/m²). The work functions of 41 faces, nearly all of elements, were 0.31 eV off, and 0.11 eV too low on average. Works between other compounds, and the distance, are unchecked. About a fifth of the library was added after this comparison: most of its magnets, ordered alloys and semimetals, every crystal of over 24 atoms, and those with Pr, Nd or a noble gas.", "properties": {"work of separation": {"bar": "missed, with an error in a change of 1.18 J/m², against a bar of 0.45 and 1.44 for predicting no change", "least_change_taken_as_resolved": "1.45 J/m²"}, "contact potential": {"bar": "missed, with an error in a change of 0.41 eV, against a bar of 0.30 and 0.82 for predicting no change", "least_change_taken_as_resolved": "0.45 eV"}}}, "warnings": ["Nothing tests how far the two crystals would react in time, or whether this interface could be grown. Other faces, endings or oxygen contents can give very different values."], "caution": "Some of these results are doubtful; see the notes after them.", "substrate": {"formula": "NbAs", "space_group": "I4_1md", "lattice_lengths_A": [3.454, 3.454, 11.718], "face": "(001)", "cells_in_the_ending": 1, "outer_planes_before_relaxing": "Nb, As at 1.0 Å, Nb at 2.9 Å", "on_the_relaxed_bare_face": "each element's outermost atom lies at a depth of 0.0 Å for As and 1.0 Å for Nb", "bare_work_function_eV": 4.46}, "film": {"formula": "W2C", "space_group": "Pbcn", "lattice_lengths_A": [4.705, 6.063, 5.194], "face": "(111)", "cells_in_the_ending": 1, "outer_planes_before_relaxing": "W, W₂ at 0.7 Å, WC₂ at 1.1 Å, WC₂ at 1.7 Å (the cut goes through a plane of W₂, and leaves it partly filled, with W)", "on_the_relaxed_bare_face": "each element's outermost atom lies at a depth of 0.0 Å for W and 0.5 Å for C", "note": "The lattice lengths are the unstrained crystal's, and the bare levels the strained film's.", "bare_work_function_eV": 4.24}, "fit": "1 cell of W₂C(111) on 4 of NbAs(001), with [10-1] along [010], in 47.7 Å² and 80 atoms; the film is strained by +1.1% and −3.8% in the plane and +1.6% along its normal", "values": {"work_of_separation_J_per_m2": 2.93, "shortest_distance_across_A": 2.21, "contact_potential_eV": -0.23}, "standard_errors": {"work_of_separation_J_per_m2": 0.01, "shortest_distance_across_A": 0.03, "contact_potential_eV": 0.12}, "definitions": {"work_of_separation_J_per_m2": "The energy to part the interface into two relaxed slabs, with the film still strained.", "shortest_distance_across_A": "The shortest distance between an atom of the substrate and one of the film.", "contact_potential_eV": "The film's work function less the substrate's, on the bare faces that join.", "standard_errors": "Rough allowances for tied endings, a field in a slab, charge in r²SCAN's bands or a semimetal's gap on the k-mesh. They aren't statistical, and leave out the method's own error."}, "search": ["the learned potential PET-MAD, with D3's dispersion, relaxed 30 placings of 3 pairs of endings, and has a work of separation of 5.22 J/m² for this one, against its own bare slabs", "NbAs ends, before relaxing and in one cell of its face, in Nb, As at 1.0 Å, Nb at 2.9 Å", "W₂C ends, before relaxing and in one cell of its face, in W, W₂ at 0.7 Å, WC₂ at 1.1 Å, WC₂ at 1.7 Å (the cut goes through a plane of W₂, and leaves it partly filled, with W)"], "other_endings": ["ranked 0.08 J/m² behind, before the first pair was started again, was the pair with W₂C ending in W₂, W₂ at 0.9 Å, WC₂ at 1.3 Å, WC₂ at 1.9 Å", "ranked 0.42 J/m² behind, before the first pair was started again, was the pair with W₂C ending in W₂, WC₂ at 0.5 Å, WC₂ at 1.2 Å, W₂ at 1.6 Å", "only the first pair of endings was started again, so the others' values aren't given", "another pair of endings tied with the first, in that ranking or in the potential's alone"], "bonding": "shortest distance across 2.21 Å (C–Nb, the film's atom first); contacts within 1.17 times their covalent radii and 0.7 Å of both atoms' shortest: C–Nb 4.2 per nm² at 2.21–2.43 Å, W–As 4.2 per nm² at 2.54–2.74 Å, W–Nb 14.7 per nm² at 2.67–3.06 Å", "structure": {"cell_A": [[-6.907, 0.0, 0.0], [-3.454, -6.907, 0.0], [0.0, 0.0, 35.84]], "symbols": "As Nb As Nb As Nb As Nb As Nb As Nb As Nb As Nb As Nb As Nb As Nb As Nb As Nb As Nb As Nb As Nb W W W C C W W C C W W W W W W C C W W C C W W W W W W C C W W C C W W W W W W C C W W C C W W W", "substrate_atoms": 32, "positions_from_the_learned_potential_A": [[-5.18, -1.73, 6.58], [-6.91, -3.46, 7.5], [-6.91, -1.73, 9.5], [-5.18, -3.46, 10.48], [-6.9, -3.45, 12.42], [-5.19, -1.73, 13.4], [-8.66, -6.83, 15.35], [-3.47, -1.75, 16.06], [-1.73, -1.73, 6.58], [-3.45, -3.46, 7.5], [-3.45, -1.73, 9.5], [-8.63, -3.46, 10.48], [-3.46, -3.45, 12.43], [-1.72, -1.72, 13.38], [-5.16, -6.85, 15.35], [-6.9, -1.66, 16.12], [-5.18, -5.19, 6.58], [-3.45, -0.01, 7.5], [-6.91, -5.19, 9.5], [-1.73, -0.01, 10.48], [-3.45, -0.01, 12.43], [-5.19, -5.18, 13.4], [-5.19, -3.54, 15.4], [-3.5, -5.18, 16.78], [-8.64, -5.19, 6.58], [-6.91, -0.01, 7.5], [-3.45, -5.19, 9.5], [-5.18, -0.01, 10.48], [-3.45, -6.9, 12.43], [-8.63, -5.19, 13.36], [-8.62, -3.52, 15.25], [-6.89, -5.29, 16.46], [-8.03, -5.13, 29.26], [-3.93, -5.41, 28.74], [-2.79, -0.38, 28.53], [-2.54, -3.83, 28.69], [-0.78, -0.59, 28.73], [-5.69, -0.63, 28.13], [-7.91, -2.54, 27.95], [-7.62, -6.1, 27.59], [-5.83, -2.67, 27.9], [-3.82, -2.73, 27.5], [-6.07, -4.61, 27.31], [-9.06, -4.95, 26.67], [-4.36, -6.84, 26.48], [-3.77, -0.22, 25.85], [-6.04, -2.11, 25.68], [-5.74, -5.68, 25.46], [-3.98, -2.26, 25.45], [-1.91, -2.36, 25.23], [-4.29, -4.27, 24.89], [-0.49, -0.93, 24.65], [-2.22, -4.37, 24.64], [-7.06, -4.5, 24.4], [-9.36, -6.41, 24.18], [-5.36, -6.71, 23.62], [-4.09, -1.66, 23.41], [-6.99, -1.95, 22.86], [-2.37, -3.86, 22.62], [-5.5, -0.53, 22.37], [-7.21, -3.99, 22.38], [-5.14, -4.11, 22.14], [-7.52, -6.0, 21.8], [-3.71, -2.68, 21.57], [-5.44, -6.1, 21.58], [-3.38, -6.25, 21.31], [-2.22, -1.23, 21.21], [-5.12, -1.56, 20.54], [-7.28, -3.42, 20.36], [-3.37, -3.76, 19.76], [-5.61, -5.61, 19.51], [-1.81, -2.25, 19.48], [-3.58, -5.72, 19.1], [-8.42, -5.88, 19.06], [-7.22, -0.84, 18.84], [-6.94, -4.43, 18.48], [-5.24, -0.95, 18.32], [-3.2, -1.04, 18.54], [-5.4, -3.03, 18.07], [-8.44, -3.25, 17.75]], "relaxed_positions_A": [[-5.18, -1.73, 6.58], [-6.91, -3.46, 7.5], [-6.91, -1.73, 9.5], [-5.18, -3.46, 10.48], [-6.9, -3.47, 12.43], [-5.19, -1.75, 13.43], [-8.63, -6.86, 15.4], [-3.44, -1.77, 16.11], [-1.73, -1.73, 6.58], [-3.45, -3.46, 7.5], [-3.45, -1.73, 9.5], [-8.63, -3.46, 10.48], [-3.46, -3.47, 12.45], [-1.72, -1.74, 13.41], [-5.16, -6.86, 15.39], [-6.91, -1.7, 16.16], [-5.18, -5.19, 6.58], [-3.45, -0.01, 7.5], [-6.91, -5.19, 9.5], [-1.73, -0.01, 10.48], [-3.45, -0.04, 12.44], [-5.19, -5.21, 13.41], [-5.17, -3.55, 15.45], [-3.46, -5.19, 16.75], [-8.64, -5.19, 6.58], [-6.91, -0.01, 7.5], [-3.45, -5.19, 9.5], [-5.18, -0.01, 10.48], [-3.46, -6.93, 12.43], [-8.63, -5.23, 13.37], [-8.62, -3.57, 15.3], [-6.88, -5.31, 16.54], [-8.04, -5.1, 29.33], [-3.94, -5.38, 28.81], [-2.8, -0.35, 28.61], [-2.54, -3.8, 28.76], [-0.79, -0.56, 28.8], [-5.7, -0.6, 28.2], [-7.91, -2.51, 28.02], [-7.63, -6.07, 27.66], [-5.84, -2.64, 27.97], [-3.82, -2.7, 27.57], [-6.08, -4.58, 27.38], [-9.06, -4.92, 26.74], [-4.36, -6.82, 26.55], [-3.77, -0.19, 25.92], [-6.05, -2.08, 25.75], [-5.74, -5.65, 25.53], [-3.99, -2.24, 25.52], [-1.91, -2.34, 25.3], [-4.3, -4.24, 24.96], [-0.49, -0.9, 24.72], [-2.22, -4.35, 24.71], [-7.06, -4.47, 24.47], [-9.36, -6.38, 24.25], [-5.36, -6.68, 23.69], [-4.09, -1.63, 23.48], [-6.99, -1.92, 22.95], [-2.37, -3.86, 22.7], [-5.51, -0.49, 22.45], [-7.21, -3.97, 22.45], [-5.15, -4.09, 22.24], [-7.5, -5.97, 21.89], [-3.71, -2.66, 21.66], [-5.43, -6.09, 21.65], [-3.36, -6.19, 21.37], [-2.21, -1.22, 21.27], [-5.14, -1.53, 20.65], [-7.26, -3.36, 20.42], [-3.35, -3.7, 19.84], [-5.59, -5.58, 19.59], [-1.79, -2.2, 19.52], [-3.59, -5.67, 19.14], [-8.43, -5.83, 19.16], [-7.19, -0.79, 18.92], [-6.93, -4.4, 18.55], [-5.22, -0.91, 18.43], [-3.21, -0.97, 18.65], [-5.38, -3.0, 18.12], [-8.45, -3.21, 17.81]], "largest_force_eV_per_A": 0.06}, "notes_on_the_results": {"warnings": ["Alone, the slab of NbAs has rearranged, moving an atom of Nb by 2.1 Å. Its bare levels are that slab's, and the work is measured against it.", "The new slab is one more start, and not a search of the face's reconstructions, and the second joined cell is one more placing. A lower joined cell would have a higher work, and could have another line-up and dipole. The comparison with measurements had each search's own bare slabs and joined cell, so it doesn't test a work that is found this way.", "The pairs of endings were ranked before this one was started again, and another could come first if it were too. The standard errors don't allow for that."]}, "run_times": ["structure search with the learned potential PET-MAD and D3 (80 atoms): 190 s on 16 vCPUs (AMD EPYC).", "r²SCAN+rVV10 relaxation of a slab in our DFT code, 7 runs (32 to 80 atoms): 63 to 128 s each on 16 vCPUs (AMD EPYC, Intel Xeon).", "r²SCAN+rVV10 single point of a slab in our DFT code, 7 runs (32 to 80 atoms): 45 to 224 s each on 16 vCPUs (AMD EPYC, Intel Xeon).", "r²SCAN+rVV10 single point of a slab in our DFT code, 2 runs (80 atoms): 109 to 442 s each on 16 vCPUs (AMD EPYC, Intel Xeon).", "r²SCAN+rVV10 single point of a slab in our DFT code, 3 runs (32 to 48 atoms): 38 to 111 s each on 8 vCPUs (AMD EPYC).", "r²SCAN+rVV10 relaxation of a slab in our DFT code (32 atoms): 49 s on 8 vCPUs (AMD EPYC).", "search of a film's placings with the learned potential PET-MAD and D3 (80 atoms): 46 s on 16 vCPUs (Intel Xeon).", "r²SCAN+rVV10 relaxation of a slab in our DFT code (80 atoms): 117 s on 16 vCPUs (AMD EPYC)."]}